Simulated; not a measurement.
{"formula": "C13H9N3O", "space_group": "Cc", "property": "spin–orbit splittings at the band edges", "method": {"name": "r²SCAN with spin–orbit coupling", "program": "dft", "known_error": "In our tests on 11 semiconductors with no atom heavier than tellurium, r²SCAN's split-off energies were typically 5% under the measured ones (in Carrier and Wei, arXiv:cond-mat/0403409), while its gaps are usually too narrow, and its spin splittings have had only one test against measurement (Sakano et al., arXiv:1205.3005)."}, "notes": ["The bands, and so the gap, were made self-consistent with spin–orbit coupling, with no atom moved.", "Coordinates of k are in the reciprocal axes of the conventional cell."], "caution": "The crystal's structure or ground state is in some doubt; see the notes after the results.", "structure": {"cell": {"a": 6.312, "b": 10.433, "c": 15.534, "beta": 90.27}, "sites": [["C", "4a", 0, -0.0066, 0], ["C", "4a", 0.0277, 0.0256, 0.7542], ["C", "4a", 0.0712, 0.251, 0.0385], ["C", "4a", 0.0708, 0.1543, 0.7727], ["C", "4a", 0.1658, 0.0714, 0.2827], ["C", "4a", 0.1783, 0.0273, 0.0467], ["C", "4a", 0.2169, 0.1568, 0.0649], ["C", "4a", 0.2492, 0.1854, 0.82], ["C", "4a", 0.3402, 0.4935, 0.7086], ["C", "4a", 0.3443, 0.0393, 0.3293], ["C", "4a", 0.3566, 0.4128, 0.4717], ["C", "4a", 0.3875, 0.0895, 0.8487], ["C", "4a", 0.3937, 0.2835, 0.4928], ["H", "4a", 0.1051, 0.3501, 0.0543], ["H", "4a", 0.1298, 0.1707, 0.2685], ["H", "4a", 0.2887, 0.0448, 0.5695], ["H", "4a", 0.2833, 0.2842, 0.837], ["H", "4a", 0.2806, 0.2123, 0.4714], ["H", "4a", 0.4518, 0.1122, 0.3526], ["H", "4a", 0.4836, 0.1265, 0.1244], ["H", "4a", 0.4678, 0.3938, 0.9846], ["H", "4a", 0.464, 0.2724, 0.2494], ["O", "4a", 0.3889, 0.1975, 0.1073], ["N", "4a", 0.0622, 0.3674, 0.3965], ["N", "4a", 0.184, 0.4553, 0.4237], ["N", "4a", 0.185, 0.468, 0.6726]], "relaxed_in": "r²SCAN+rVV10", "starting_structure": "a measured one from the Crystallography Open Database"}, "values": {"r²SCAN_gap_without_the_coupling_eV": 1.74, "r²SCAN_gap_with_the_coupling_eV": 1.74, "valence_top_at": "near k = (0, 0.83, 0)", "conduction_bottom_at": "Γ", "valence_spin_splitting_meV": 1, "valence_spin_splitting_coefficient_α_eV_Å": "under 0.05", "conduction_spin_splitting_meV": 0, "conduction_spin_splitting_coefficient_α_eV_Å": "under 0.05"}, "ground_state": {"method": "r²SCAN+rVV10", "program": "dft", "energy_above_hull_meV_per_atom": 294, "magnetic_order": "none"}, "notes_on_the_results": {"notes": ["Without the coupling, neither edge is a threefold level that lies clear of the other bands, so no split-off energy is given.", "Spins at the valence edge: the band's two branches lie within 1 meV of each other. Near the zone-boundary point k = (0, 1, 0) they have no splitting that is linear in k, or one with a coefficient under 0.05 eV Å.", "Spins at the conduction edge: the band's two branches lie within 1 meV of each other. Near Γ they have no splitting that is linear in k, or one with a coefficient under 0.05 eV Å.", "The remaining notes are on the crystal's structure and ground state.", "Its volume ends 8% smaller than in the measured structure from which it began. The calculation leaves out thermal and zero-point expansion.", "In our tests on crystals of molecules, so narrow a gap in r²SCAN+rVV10 was typically 25 to 40% narrower than HSE06's, which may itself be too narrow."]}, "run_times": {"this_property": ["r²SCAN single point, 2 runs (52 atoms): 10 s (24 k-points) and 17 s (72 k-points) on 16 vCPUs (AMD EPYC).", "r²SCAN single point with band energies, 2 runs (52 atoms, 24 k-points): 9 s (bands at 20 k-points) and 19 s (bands at 49 k-points) on 16 vCPUs (AMD EPYC).", "r²SCAN+SOC single point with band energies (52 atoms, 24 k-points, with a search for the band edges over many further k-points): 87 s on 16 vCPUs (AMD EPYC).", "Together these used 38 vCPU-minutes."]}}